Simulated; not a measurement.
{"formula": "Ag2Cr2SiS6", "space_group": "C2/m", "property": "band gap and magnetic moments under pressure", "method": {"name": "r²SCAN, from cells of slightly less and more volume with the shape and atoms relaxed, at 0 K", "program": "dft", "known_error": "In our tests of r²SCAN on nine mostly stiff crystals without moments, the gap's dE/d ln V was on average 1.0 eV from the measured one and its dE/dP 7 meV per GPa, though a soft crystal's error per GPa can be many times that, and those tests say nothing of a magnet's slopes."}, "notes": ["The remaining notes are on the crystal's structure and ground state.", "r²SCAN can choose the wrong magnetic order, or give one to a crystal that really has none."], "caution": "Some of these results are doubtful; see the notes after them.", "values": {"gap_slope_with_pressure_meV_per_GPa": -124, "gap_slope_with_log_volume_eV": 3.63, "least_direct_gap_slope_with_log_volume_eV": 4.02, "log_moment_slope_with_log_volume": 0.1, "hydrostatic_bulk_modulus_GPa": 29.3}, "structure": {"cell": {"a": 6.023, "b": 10.257, "c": 7.147, "beta": 96.22}, "sites": [["Ag", "4g", 0, 0.1526, 0], ["Cr", "4h", 0, 0.3411, 0.5], ["Si", "2c", 0, 0, 0.5], ["S", "4i", 0.3366, 0, 0.6859], ["S", "8j", 0.1392, 0.1627, 0.323]], "relaxed_in": "r²SCAN", "starting_structure": "a calculated one from the Alexandria database"}, "ground_state": {"method": "r²SCAN", "program": "dft", "energy_above_hull_meV_per_atom": 35, "band_gap_eV": 1.74, "magnetic_order": "antiferromagnetic"}, "notes_on_the_results": {"notes": ["With 2% less and more volume (steps of 0.02 in ln V), and the shape and atoms relaxed, in the same magnetic order, the pressure changes by +0.49 and −0.69 GPa, which is a bulk modulus of 29.3 GPa. Each 1% of volume changes a by 0.11%, b by 0.24% and c by 0.94%, and the angles too.", "The r²SCAN gap changes by −71 meV when squeezed and by +74 meV when stretched, so dE/d ln V is 3.63 eV and dE/dP is −124.1 meV per GPa.", "The least direct gap changes by −82 meV when squeezed and by +79 meV when stretched, so its dE/d ln V is 4.02 eV and its dE/dP is −137.5 meV per GPa.", "The integral of the spin density's size, which is 0.61 μB per atom, changes by −0.14% when squeezed and by +0.27% when stretched, so d ln m/d ln V is 0.10.", "Its elastic constants give a hydrostatic bulk modulus of 27.5 GPa instead, so the modulus and any slopes are rough.", "The remaining notes are on the crystal's structure and ground state.", "Without a U, the gap in r²SCAN of a compound with moments on an open d shell can be several times too narrow."]}, "run_times": {"this_property": ["r²SCAN relaxation in a fixed cell, 9 runs (22 atoms, 96 k-points, spin-polarised): from 18 s (1 step) to 83 s (4 steps) on 16 vCPUs, summing to 8.9 min.", "r²SCAN single point with band energies, 3 runs (22 atoms, 96 k-points, spin-polarised): from 26 s (bands at 55 k-points) to 42 s (bands at 54 k-points) on 16 vCPUs (Intel Xeon), summing to 1.8 min.", "Together these used 2.8 vCPU-hours."]}}